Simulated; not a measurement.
{"formula": "BiVO2(SeO3)2", "space_group": "P2_1/c", "property": "relaxed structure and ground state", "method": {"name": "r²SCAN", "program": "dft", "spin_orbit_shift_from": {"band gap": "r²SCAN+SOC", "formation energy": "r²SCAN+SOC"}, "in_general": "The crystal is relaxed with density functional theory in a plane-wave PAW code, using r²SCAN, a meta-GGA functional, with spin. DFT starts from a learned potential's guess (PET-MAD or PET-OMat) where that lies near the starting structure, and from the starting structure too where the guess goes far. A few collinear magnetic orders are tried wherever a moment survives, and the relaxation keeps the starting symmetry unless such an order lowers it. All this is at 0 K, for perfectly ordered crystals, without zero-point energy, spin–orbit coupling, a Hubbard U or long-range dispersion forces."}, "values": {"volume_Å3_per_atom": 13.87, "density_g_per_cm3": 5.44, "formation_energy_eV_per_atom": -1.428, "cohesive_energy_eV_per_atom": 4.32, "band_gap_eV": 2.53, "least_direct_gap_eV": 2.71, "formation_energy_with_spin_orbit_eV_per_atom": -1.38, "band_gap_with_spin_orbit_eV": 2.51, "magnetic_order": "none"}, "structure": {"cell": {"a": 6.836, "b": 7.13, "c": 27.323, "beta": 90.32}, "sites": [["Bi", "4e", 0.0726, 0.234, 0.2876], ["Bi", "4e", 0.3831, 0.7288, 0.3197], ["V", "4e", 0.3692, 0.0387, 0.5565], ["V", "4e", 0.394, 0.5216, 0.5583], ["Se", "4e", 0.0193, 0.2497, 0.4244], ["Se", "4e", 0.111, 0.2336, 0.1686], ["Se", "4e", 0.2096, 0.7488, 0.9565], ["Se", "4e", 0.4577, 0.7343, 0.1824], ["O", "4e", 0.0111, 0.5911, 0.8015], ["O", "4e", 0.0269, 0.564, 0.3033], ["O", "4e", 0.0424, 0.7373, 0.1352], ["O", "4e", 0.1065, 0.5617, 0.0522], ["O", "4e", 0.1122, 0.5586, 0.5561], ["O", "4e", 0.2006, 0.7443, 0.396], ["O", "4e", 0.3062, 0.2471, 0.0375], ["O", "4e", 0.3081, 0.2213, 0.2077], ["O", "4e", 0.3076, 0.7314, 0.2319], ["O", "4e", 0.3617, 0.5606, 0.4712], ["O", "4e", 0.3642, 0.558, 0.968], ["O", "4e", 0.3721, 0.0622, 0.3055], ["O", "4e", 0.373, 0.0947, 0.803], ["O", "4e", 0.4075, 0.0698, 0.6145], ["O", "4e", 0.4318, 0.0432, 0.1148], ["O", "4e", 0.4374, 0.7515, 0.5585]], "relaxed_in": "r²SCAN", "starting_structure": "a measured one from the Crystallography Open Database", "before_relaxation": {"space_group": "P2_1/c", "cell": {"a": 6.782, "b": 7.176, "c": 27.047, "beta": 90.3}, "sites": [["Bi", "4e", 0.0743, 0.2338, 0.289], ["Bi", "4e", 0.3823, 0.7316, 0.3182], ["V", "4e", 0.3599, 0.0396, 0.5529], ["V", "4e", 0.387, 0.5223, 0.5569], ["Se", "4e", 0.0298, 0.249, 0.4252], ["Se", "4e", 0.1079, 0.2353, 0.1683], ["Se", "4e", 0.2087, 0.7496, 0.9566], ["Se", "4e", 0.4562, 0.7366, 0.1801], ["O", "4e", 0.0179, 0.5936, 0.8022], ["O", "4e", 0.0274, 0.5639, 0.3044], ["O", "4e", 0.0385, 0.7354, 0.1347], ["O", "4e", 0.0947, 0.5642, 0.0505], ["O", "4e", 0.1004, 0.5615, 0.5552], ["O", "4e", 0.209, 0.747, 0.3954], ["O", "4e", 0.2946, 0.2479, 0.0342], ["O", "4e", 0.3042, 0.2288, 0.2076], ["O", "4e", 0.3075, 0.7336, 0.2304], ["O", "4e", 0.3613, 0.5626, 0.4719], ["O", "4e", 0.3646, 0.5622, 0.9705], ["O", "4e", 0.3732, 0.0655, 0.3074], ["O", "4e", 0.3741, 0.0946, 0.8054], ["O", "4e", 0.3984, 0.0696, 0.612], ["O", "4e", 0.4186, 0.0487, 0.114], ["O", "4e", 0.4385, 0.7485, 0.5601]]}}, "measured": ["The calculation began from the structure of COD 4315916 (Li et al., Inorganic Chemistry, 2010, doi:10.1021/ic100462r)."], "notes_on_the_results": {"notes": ["Relaxed BiVO₂(SeO₃)₂: space group P2_1/c, 96 atoms in the primitive cell, 13.87 Å³ per atom, 5.44 g/cm³", "Neighbours: Bi1 and Bi2 have 9 O at 2.24 to 2.89 Å. V1 and V2 have 6 O (2 at 1.62 to 1.67, 3 at 1.94 to 2.10 and 1 at 2.40 to 2.51 Å, the nearest two 103 to 104° apart) [VO₆ octahedron, uneven bonds, angles 72 to 105°]. Se1, Se2, Se3 and Se4 have 3 O at 1.65 to 1.76 Å [SeO₃ trigonal pyramid]. O1 and O2 have 1 Se at 1.71 to 1.72 Å and 3 Bi (1 at 2.39 to 2.41 and 2 at 2.74 to 2.89 Å). O3 and O6 have 1 Se at 1.65 to 1.68 Å and 1 Bi at 2.26 to 2.44 Å (Se–O–Bi 145 to 147°). O4 and O5 have 1 Se at 1.72 Å and 1 V at 1.94 to 1.95 Å (Se–O–V 128 to 137°). O7 and O16 have 2 V (1 at 1.67 and 1 at 2.08 to 2.10 Å) (133 to 157° apart). O8 has 1 Se at 1.72 Å and 2 Bi at 2.24 and 2.72 Å. O9, O12 and O13 have 1 Se at 1.70 to 1.73 Å and 2 Bi at 2.35 to 2.65 Å. O10 and O11 have 1 Se at 1.75 to 1.76 Å and 2 V (1 at 1.95 and 1 at 2.40 to 2.51 Å). O14 and O15 have 1 V at 1.62 to 1.63 Å and 1 Bi at 2.55 to 2.70 Å (V–O–Bi 144 to 152°). The shortest V–V distance is 3.45 Å.", "The strongest bonds, judged by their lengths, form a three-dimensional network, which would be layers without the V–O bonds of 2.40 Å or more.", "DFT ends in this structure both from the starting structure and from a learned potential's guess.", "Formation energy: −1.428 eV per atom, from rhombohedral Bi (space group R-3m), bcc V (space group Im-3m), trigonal Se (space group P3_121) and O₂ molecules.", "Magnetism: no moments survive from a start with parallel spins.", "Band gap (r²SCAN): 2.53 eV, indirect, from a point near k = (0.5, 0.46, −0.1) to Γ. The least direct gap is 2.71 eV, at the zone-boundary point k = (0.5, 0, 0). Here k is in the reciprocal axes of the conventional cell.", "Band gap in r²SCAN, with spin–orbit coupling: 2.51 eV, against 2.53 eV without it. With it the least direct gap is 2.70 eV.", "In r²SCAN the coupling raises the formation energy by 0.048 eV per atom, to −1.380."]}, "run_times": {"this_calculation": ["The learned potential PET-OMat, first guess at the structure, which DFT may not use (96 atoms): 28 s on 4 vCPUs (Intel Xeon).", "r²SCAN single point, 4 runs (96 atoms): from 17 s (9 k-points) to 61 s (12 k-points, spin-polarised) on 16 vCPUs (AMD EPYC), summing to 2.8 min.", "r²SCAN relaxation, 2 runs (96 atoms): 47 s (9 k-points, 9 steps) and 92 s (12 k-points, 10 steps) on 16 vCPUs (AMD EPYC).", "r²SCAN single point with band energies, 4 runs (96 atoms, 12 k-points): from 39 s (bands at 16 k-points) to 2.2 min (bands at 32 k-points) on 16 vCPUs (AMD EPYC), summing to 5.4 min.", "r²SCAN+SOC single point with band energies (96 atoms, 9 k-points, bands at 15 k-points): 2.7 min on 16 vCPUs (AMD EPYC).", "Together these used 3.5 vCPU-hours."]}}